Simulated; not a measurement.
{"material": "amorphous Nb₀.₈Zr₀.₂O₂.₄ on GaN", "family": "amorphous insulators on GaN and silicon carbide", "design": {"channel": "GaN", "host": "Nb", "guest": "Zr", "share": 0.2, "nitrogen": 0}, "what": "one cell of amorphous Nb₀.₈Zr₀.₂O₂.₄", "formula": "Nb24Zr6O72", "method": "Quenched from the melt with the learned potential PET-MAD, which also gave the vibrations, and relaxed with its cell in r²SCAN (our DFT code). The gap with vibrations is from one snapshot, so its difference from the gap at rest is noisy. A gap is at Γ. It passes over one filled level for every 20 anions, and up to as many empty ones that are spread over fewer than ten atoms. The number of empty levels that are passed over is 1 in r²SCAN, 1 in HSE06, and in dielectric-dependent PBE0 1 at rest and 2 in the snapshot. So those four gaps may not all end on the same level. With 1 empty level passed over in each, and the same filled ones, the gaps would be 3.63, 4.67, 5.47 and 5.32 eV. Our DFT code is version 0.2.0, and VASP is version 6.6.1, in our patched build r10. PET-MAD gives forces in two ways, as the gradient of its energy and by a quicker direct prediction, which needn't agree with it. This cell was quenched with the gradient, and the glasses in the method's own check against measurements with the direct forces. The optical permittivity is from r²SCAN in VASP.", "check_against_measurements": {"summary": "Barriers for holes were compared with 18 photoemission values from three groups, mostly of simple oxides on GaN. A change of insulator within one group's values was 0.63 eV off, against 1.03 eV for predicting no change, but among the metal oxides alone it was hardly better than predicting no change. Barriers for electrons failed the same check (1.6 eV off, no better than no change), and oxynitrides, the interface's own dipole and the other properties are unchecked.", "properties": {"barrier for holes": {"bar": "missed, with an error in a change of 0.63 eV, where 0.5 was allowed and predicting no change gives 1.03", "least_change_taken_as_resolved": "0.65 eV"}}, "failed": {"barrier for electrons": "an error in a change of 1.63 eV, against a bar of 0.50 and 1.60 for predicting no change"}}, "known_limit": "Against 12 measured cases on GaN and SiC, ten of this method's conduction edges were within about 0.8 eV, as often high as low. MgO's was about 3 eV too low, and that of an oxide of Al and Ti 1.5 eV too high. So a change in the barrier for electrons between insulators was no better than predicting none.", "caveats": ["By our own rule, a cell is partly crystallised if its cations' strongest Bragg peak is over half a perfect crystal's. Glassy ones have 0.15 to 0.4 of it, and some lie between.", "The hybrid's gaps of these glasses can miss those of real films by about 2 eV either way. Silica's is 9.9 eV against a measured 8.9 (Afanas'ev and Stesmans, 2000), and MgO's barriers on GaN are 2.3 eV for holes and 0.1 for electrons, against a measured 1.2 and 2.8 (Supardan and colleagues, 2019)."], "quench_ps": 13.8, "partly_crystallised": false, "density_g_cm3": 3.923, "optical_permittivity_zz": 3.936, "gap_ev": {"r2scan": 3.625, "hse06": 4.665, "dielectric_dependent_pbe0": 5.469, "dielectric_dependent_pbe0_with_vibrations": 5.358}, "cations": {"Nb": {"anions_around": 5.292, "median_bond_angstrom": 1.928}, "Zr": {"anions_around": 5.833, "median_bond_angstrom": 2.108}}, "largest_force_left_ev_angstrom": 0.046, "structure_from_learned_potential": {"lattice_angstrom": [[11.808, 0.0, 0.0], [0.0, 11.808, 0.0], [0.0, 0.0, 11.808]], "sites_fractional": [["O", 0.3098, 0.5354, 0.3023], ["O", 0.4017, 0.2013, 0.6956], ["O", 0.1394, 0.3668, 0.3932], ["O", 0.4543, 0.3705, 0.4032], ["Nb", 0.8568, 0.5641, 0.4885], ["Zr", 0.8281, 0.6544, 0.9641], ["O", 0.1822, 0.599, 0.9779], ["Nb", 0.9888, 0.7, 0.2467], ["O", 0.9799, 0.8486, 0.3162], ["O", 0.2608, 0.0115, 0.5748], ["Nb", 0.6649, 0.9026, 0.068], ["O", 0.0251, 0.0339, 0.5242], ["O", 0.8314, 0.2924, 0.8654], ["O", 0.0437, 0.3887, 0.7153], ["O", 0.7619, 0.4499, 0.4473], ["Nb", 0.1737, 0.5234, 0.3703], ["Nb", 0.2664, 0.8128, 0.1277], ["Nb", 0.7404, 0.7226, 0.7166], ["O", 0.6889, 0.6547, 0.8528], ["Nb", 0.1459, 0.0318, 0.9303], ["O", 0.8781, 0.1497, 0.3535], ["O", 0.2644, 0.4133, 0.9028], ["O", 0.5449, 0.8896, 0.4709], ["Nb", 0.6052, 0.3822, 0.4548], ["O", 0.6031, 0.4578, 0.2634], ["O", 0.3126, 0.1719, 0.3952], ["O", 0.825, 0.6071, 0.6405], ["O", 0.1389, 0.8101, 0.6058], ["O", 0.998, 0.5063, 0.5021], ["O", 0.2321, 0.1655, 0.9943], ["O", 0.7428, 0.1203, 0.5835], ["O", 0.9575, 0.2808, 0.5057], ["O", 0.6385, 0.0502, 0.0381], ["Nb", 0.4976, 0.8695, 0.3125], ["O", 0.6614, 0.3089, 0.0609], ["O", 0.8459, 0.3577, 0.2224], ["O", 0.5619, 0.7439, 0.7043], ["O", 0.1871, 0.0012, 0.7862], ["O", 0.1946, 0.249, 0.5915], ["O", 0.4588, 0.507, 0.0805], ["O", 0.5176, 0.0243, 0.2876], ["Nb", 0.5318, 0.699, 0.5246], ["Nb", 0.3238, 0.1523, 0.5493], ["Nb", 0.97, 0.2646, 0.8077], ["O", 0.7571, 0.8862, 0.7113], ["O", 0.6926, 0.7543, 0.5473], ["O", 0.5692, 0.5517, 0.521], ["Zr", 0.0994, 0.5178, 0.8551], ["O", 0.3668, 0.8279, 0.8171], ["Nb", 0.0883, 0.3572, 0.5482], ["Zr", 0.4258, 0.4276, 0.2276], ["O", 0.9089, 0.698, 0.1189], ["O", 0.5714, 0.0199, 0.677], ["O", 0.806, 0.0484, 0.8755], ["O", 0.6045, 0.3186, 0.5983], ["O", 0.0579, 0.5548, 0.2617], ["O", 0.212, 0.4991, 0.5431], ["O", 0.0597, 0.3605, 0.935], ["Nb", 0.9355, 0.2159, 0.1979], ["Nb", 0.7138, 0.4185, 0.1564], ["O", 0.2338, 0.9356, 0.0329], ["O", 0.0363, 0.1471, 0.8942], ["O", 0.8191, 0.9721, 0.4556], ["Nb", 0.1832, 0.3118, 0.0285], ["O", 0.853, 0.18, 0.0773], ["O", 0.8735, 0.6593, 0.3639], ["O", 0.4367, 0.2665, 0.1989], ["O", 0.7778, 0.9424, 0.2022], ["Nb", 0.889, 0.1304, 0.524], ["O", 0.1608, 0.6162, 0.7279], ["O", 0.7892, 0.8405, 0.9882], ["O", 0.3726, 0.6922, 0.5842], ["O", 0.6105, 0.2075, 0.8232], ["O", 0.8762, 0.7531, 0.8147], ["O", 0.9801, 0.9467, 0.7252], ["O", 0.5915, 0.8246, 0.1947], ["Zr", 0.6798, 0.9467, 0.568], ["O", 0.992, 0.0587, 0.2088], ["O", 0.4891, 0.7101, 0.3735], ["Nb", 0.1151, 0.9575, 0.6348], ["O", 0.3462, 0.8642, 0.2571], ["Zr", 0.4788, 0.1827, 0.3364], ["O", 0.2691, 0.4105, 0.1171], ["O", 0.5596, 0.8325, 0.967], ["O", 0.9401, 0.1743, 0.6833], ["O", 0.1346, 0.7539, 0.1818], ["O", 0.0746, 0.2753, 0.1476], ["Nb", 0.219, 0.6584, 0.5881], ["Nb", 0.4822, 0.7473, 0.8489], ["Zr", 0.718, 0.1842, 0.9508], ["Nb", 0.8868, 0.919, 0.8512], ["O", 0.0158, 0.933, 0.9485], ["Nb", 0.5554, 0.1771, 0.6776], ["O", 0.7462, 0.5419, 0.0671], ["O", 0.4196, 0.5974, 0.8651], ["O", 0.3534, 0.7093, 0.0566], ["O", 0.4854, 0.1408, 0.5124], ["O", 0.1578, 0.6739, 0.4357], ["Nb", 0.3336, 0.537, 0.9859], ["O", 0.6376, 0.2527, 0.3724], ["Nb", 0.8888, 0.9764, 0.3014], ["O", 0.9472, 0.5612, 0.9028]]}, "structure_after_r2scan": {"lattice_angstrom": [[11.913, -0.15, -0.057], [-0.15, 12.117, -0.152], [-0.057, -0.152, 11.526]], "sites_fractional": [["O", 0.3096, 0.5361, 0.3064], ["O", 0.4017, 0.2067, 0.6981], ["O", 0.1258, 0.3707, 0.3857], ["O", 0.4476, 0.3662, 0.4014], ["Nb", 0.8503, 0.5635, 0.4877], ["Zr", 0.8233, 0.6601, 0.9745], ["O", 0.1978, 0.568, 0.9617], ["Nb", 0.0008, 0.7032, 0.252], ["O", 0.9926, 0.852, 0.3138], ["O", 0.2598, 0.0268, 0.5816], ["Nb", 0.6683, 0.91, 0.0651], ["O", 0.0406, 0.033, 0.516], ["O", 0.846, 0.2788, 0.8611], ["O", 0.0416, 0.391, 0.7198], ["O", 0.7511, 0.4538, 0.4381], ["Nb", 0.1681, 0.5206, 0.361], ["Nb", 0.2743, 0.7974, 0.1141], ["Nb", 0.7248, 0.7278, 0.7267], ["O", 0.6863, 0.656, 0.8668], ["Nb", 0.1507, 0.0293, 0.947], ["O", 0.8843, 0.1457, 0.358], ["O", 0.2979, 0.3664, 0.9118], ["O", 0.6047, 0.9452, 0.4201], ["Nb", 0.6009, 0.3763, 0.445], ["O", 0.5989, 0.45, 0.2614], ["O", 0.2985, 0.1778, 0.389], ["O", 0.8009, 0.6226, 0.632], ["O", 0.1489, 0.8205, 0.599], ["O", 0.9826, 0.5018, 0.5171], ["O", 0.2401, 0.1525, 0.0237], ["O", 0.7692, 0.1202, 0.5985], ["O", 0.9576, 0.2819, 0.512], ["O", 0.6435, 0.0542, 0.0387], ["Nb", 0.5051, 0.8857, 0.3093], ["O", 0.6731, 0.311, 0.053], ["O", 0.8458, 0.3521, 0.2272], ["O", 0.5495, 0.7203, 0.722], ["O", 0.1833, 0.0069, 0.7953], ["O", 0.1988, 0.2679, 0.5905], ["O", 0.4557, 0.5042, 0.0789], ["O", 0.4645, 0.025, 0.2625], ["Nb", 0.5143, 0.6888, 0.5485], ["Nb", 0.3166, 0.1646, 0.5474], ["Nb", 0.9883, 0.2593, 0.8173], ["O", 0.7502, 0.8855, 0.7269], ["O", 0.6607, 0.7745, 0.5606], ["O", 0.556, 0.5528, 0.509], ["Zr", 0.0781, 0.5208, 0.849], ["O", 0.3585, 0.8175, 0.813], ["Nb", 0.0875, 0.3653, 0.549], ["Zr", 0.4204, 0.4259, 0.2266], ["O", 0.91, 0.7078, 0.1288], ["O", 0.5747, 0.0303, 0.6545], ["O", 0.8149, 0.0461, 0.8764], ["O", 0.6072, 0.3162, 0.5938], ["O", 0.0536, 0.5522, 0.2533], ["O", 0.1962, 0.5047, 0.5401], ["O", 0.0768, 0.3664, 0.9317], ["Nb", 0.9363, 0.2156, 0.2043], ["Nb", 0.7186, 0.4158, 0.1602], ["O", 0.2366, 0.9239, 0.0334], ["O", 0.0546, 0.1576, 0.917], ["O", 0.8405, 0.972, 0.464], ["Nb", 0.1885, 0.2981, 0.0326], ["O", 0.8513, 0.1758, 0.0827], ["O", 0.8832, 0.6597, 0.3704], ["O", 0.4338, 0.2699, 0.1875], ["O", 0.7833, 0.9466, 0.2051], ["Nb", 0.9071, 0.1291, 0.5308], ["O", 0.1303, 0.6257, 0.723], ["O", 0.7913, 0.8446, 0.9916], ["O", 0.3538, 0.6783, 0.597], ["O", 0.6154, 0.2037, 0.8196], ["O", 0.8712, 0.7519, 0.8191], ["O", 0.9797, 0.9373, 0.7201], ["O", 0.5923, 0.833, 0.1891], ["Zr", 0.6957, 0.954, 0.5671], ["O", 0.9977, 0.0616, 0.2084], ["O", 0.4757, 0.7625, 0.415], ["Nb", 0.1167, 0.9629, 0.6362], ["O", 0.3501, 0.8376, 0.2453], ["Zr", 0.4604, 0.1812, 0.3238], ["O", 0.2613, 0.4001, 0.1288], ["O", 0.5622, 0.8416, 0.9587], ["O", 0.9832, 0.1644, 0.6875], ["O", 0.1423, 0.7361, 0.1678], ["O", 0.0698, 0.2738, 0.1466], ["Nb", 0.1998, 0.6652, 0.5873], ["Nb", 0.4607, 0.7396, 0.8712], ["Zr", 0.7247, 0.18, 0.948], ["Nb", 0.8868, 0.9164, 0.8516], ["O", 0.0158, 0.9401, 0.9522], ["Nb", 0.5515, 0.1828, 0.6719], ["O", 0.7546, 0.5402, 0.0795], ["O", 0.4162, 0.5796, 0.8459], ["O", 0.37, 0.7111, 0.0244], ["O", 0.4734, 0.1505, 0.5044], ["O", 0.1406, 0.6695, 0.4282], ["Nb", 0.3437, 0.5068, 0.964], ["O", 0.6251, 0.249, 0.3607], ["Nb", 0.9011, 0.9768, 0.3015], ["O", 0.9382, 0.5649, 0.9117]]}, "run_times": ["r²SCAN and HSE06 on the channel's crystal in our DFT code (4 atoms): 11 s on 16 vCPUs (Intel Xeon).", "melt and quench of the insulator on the channel with PET-MAD, 10 runs (279 atoms): 757 to 2,147 s each on 16 vCPUs (AMD EPYC, Intel Xeon).", "r²SCAN relaxation of the stack in our DFT code, 10 runs (369 atoms): 416 to 906 s each on 16 vCPUs (AMD EPYC, Intel Xeon).", "melt, quench and vibrations of the glass with PET-MAD, on its energy's gradient, 6 runs (102 atoms): 3,390 to 3,576 s each on 4 vCPUs (AMD EPYC).", "r²SCAN relaxation of the glass in our DFT code, 6 runs (102 atoms): 230 to 546 s each on 16 vCPUs (AMD EPYC, Intel Xeon).", "levels of the glass in our DFT code, once with HSE06 and twice with dielectric-dependent PBE0, 6 runs (102 atoms): 256 to 378 s each on 16 vCPUs (AMD EPYC, Intel Xeon)."]}